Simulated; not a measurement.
{"series": "The Al vacancy on Zr4Al3 (space group P6/mmm)", "what_changes": "the face", "about": "These values are gathered from the members' own records, and the series may have further members that aren't given here. A pair of members is compared in the methods that have both. The methods disagree on it if two put it in opposite orders, each by more than any stated margin, and it's otherwise too close to tell if one is within that margin. Signs are counted likewise. A percentage is null where the mean size is within the margin. Agreement between methods doesn't show that they're right.", "quantities": [{"quantity": "its migration barrier in the easiest direction, in eV", "methods_and_checks": ["Plane-wave DFT, on the structures of each member's meta-GGA, which began from a learned potential's search. PBEsol and RPBE are single points. A migration barrier is the highest saddle of the lowest route found on which the defect advances without end, over the lowest form that has the same atoms, which needn't lie on that route. The faces are bare and relaxed, and are ideal cuts unless a note says otherwise. A plane's energy here is the mean of an ideal cut's two sides, so a single face of another plane can be lower. This method missed its lab check. The main method differed from 11 measured barriers of a metal's own adatom, on faces of Al, Cu, Ir, Rh and W, by 22% on average (9 too high), and gave no value for 1 more. Our limit for passing is 20%. Vacancies, formation energies and compounds' faces are unchecked."], "members": [{"member": "(0001)"}, {"member": "(10-10)"}, {"member": "(10-11)"}]}, {"quantity": "its activation energy in the easiest direction, with its effective formation from the bulk at the exact composition, in eV", "methods_and_checks": ["Plane-wave DFT, on the structures of each member's meta-GGA, which began from a learned potential's search. PBEsol and RPBE are single points. A migration barrier is the highest saddle of the lowest route found on which the defect advances without end, over the lowest form that has the same atoms, which needn't lie on that route. The faces are bare and relaxed, and are ideal cuts unless a note says otherwise. A plane's energy here is the mean of an ideal cut's two sides, so a single face of another plane can be lower. This method missed its lab check. The main method differed from 11 measured barriers of a metal's own adatom, on faces of Al, Cu, Ir, Rh and W, by 22% on average (9 too high), and gave no value for 1 more. Our limit for passing is 20%. Vacancies, formation energies and compounds' faces are unchecked."], "members": [{"member": "(0001)"}, {"member": "(10-10)"}, {"member": "(10-11)"}]}]}